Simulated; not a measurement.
{"property": "binding energies and charge levels of a defect pair", "host": "crystalline InGaZnO₄, with Ga and Zn ordered in rows", "formula": "InGaZnO4", "space_group": "P2/m", "defect": "N on a site of O next to Sn on a site of Ga", "symbol": "N_O–Sn_Ga", "method": "The defects' values and the gaps are calculated by DFT, and not measured. The main ones are the hybrid HSE06's, with PBE0's and r²SCAN's beside them where those were obtained. The program is the DFT code, a plane-wave PAW code, at 420 eV, with one mean-value k-point in each supercell. In every functional the cell is held at r²SCAN's lattice, and the host's sites and the distances between them are r²SCAN's. At each charge r²SCAN relaxed many starts in the small cell (sites, bonds made or broken, spins and random moves), and the best of those in the main cell. HSE06 then relaxed the best few at the charges that might be stable, with further starts where a carrier might settle on one atom. PBE0, whose gap is wider, relaxed HSE06's lowest states again. Charged cells have Kumagai and Oba's correction (Phys. Rev. B 89, 195205), by our own code, with the static permittivity. Band edges are the perfect crystal's in the same functional, a hybrid's from a coarse mesh plus r²SCAN's change to a fine one, and they aren't shifted to the measured gap. As a check of the size, r²SCAN's lowest structures were relaxed again in the large cell. There is no spin–orbit coupling, dispersion term or vibrational energy. Each run's spin is collinear and fixed. Open shells with no net spin were tried only on dangling bonds in a covalent crystal, or where some moments had turned over by themselves. Holes on separate anions were mostly tried only with parallel spins, so their net spin is undecided.", "known_error": "Against 60 measured levels of pairs, most of them in Si and none a deep one in an oxide, this method's HSE06 missed by 0.09 eV on average and by at most 0.42, so close levels or spins may be in the wrong order, and 14 of the 60 came out metastable or at or beyond a band's edge. Against 18 measured binding energies HSE06 missed by 0.21 eV on average and by at most 0.74, nearly always binding too strongly. Other functionals' values weren't checked against measurements. Levels in wide-gap oxides and nitrides are probably less sure, since they move with the share of exact exchange. The large cell moved about 95% of r²SCAN's levels and bindings by 0.09 eV or less, though it tends to move a layered host's further. Searching 61 defects again, with three times the random moves, found a lower state in HSE06 for 5 of them, by 0.2 to 0.5 eV, and at 7 of 183 stable charges.", "definitions": "The two parts are nearest neighbours of their kinds of site, and an interstitial lies beside its partner or on an atom beside it. A binding energy is the separate parts' energy less the pair's, so it's positive where they attract. At a fixed charge the parts share it in the cheapest way that their counted states allow, which may leave a hole (h⁺) or an electron (e⁻) to the crystal. At a given Fermi level each has its own stable charge, and electrons come and go at that level. A neutral defect is the lowest of its neutral state and its charged ones with their carriers given to the crystal, at the band's edge or self-trapped. Each charge has the lowest sites, shape and spin that were found for it, so a level may join states on unlike sites. Levels are thermodynamic. Stable charges, structures and unlabelled values are HSE06's. A level at or just beyond an edge is of a localised state, and may lie inside the real gap, above all where HSE06's is too narrow. Another functional's values are for the same charges, from its own valence band, and may lie outside its own gap. They're left out where no such state was obtained in it, or its lowest isn't counted. A state isn't counted if a carrier has over 30% of its weight spread on the far half of the atoms, so shallow, hydrogen-like levels are missing, and such a donor or acceptor shows as charged across the gap. Nor is one in which the host breaks down at an extreme charge, by joining its anions with more holes than the parts bring or by further atoms leaving their sites, though most that have a milder charge's shape do count, as do most pairs with v_O at +2. Such states weren't searched in full. A state's energy is its cell's less the perfect cell's, with its electrons exchanged at the valence band's top and no reservoir for its atoms. Its nearest atoms are in Å from its middle. An atom's moment is the spin in its share of the cell, which can be a neighbour's dangling bond's. A small v is a vacancy.", "notes_with_values_in_HSE06_unless_they_name_another_method": ["Some of these results are doubtful; see the notes after them."], "band_gap_eV": {"HSE06": 2.98, "PBE0": 3.68, "r2SCAN": 1.78}, "binding_energies": {"at_fixed_charge": [{"reaction": "N_O(+2) + Sn_Ga(+1) → N_O–Sn_Ga(+3)", "binding_eV": {"HSE06": -0.76, "PBE0": -0.76, "r2SCAN": -0.77, "r2SCAN_in_the_large_cell": -0.74}}, {"reaction": "N_O(0) + Sn_Ga(+1) → N_O–Sn_Ga(+1)", "binding_eV": {"HSE06": 0.0, "PBE0": 0.0, "r2SCAN": 0.01, "r2SCAN_in_the_large_cell": 0.01}}, {"reaction": "N_O(-1) + Sn_Ga(+1) → N_O–Sn_Ga(0)", "binding_eV": {"HSE06": 0.81, "PBE0": 0.81, "r2SCAN": 0.79, "r2SCAN_in_the_large_cell": 0.79}}], "by_fermi_level_in_HSE06": [{"fermi_level": "the valence band's top", "reaction": "N_O(+5) + Sn_Ga(+1) + 3 e⁻ → N_O–Sn_Ga(+3)", "binding_eV": {"HSE06": -3.44}}, {"fermi_level": "mid-gap", "reaction": "N_O(0) + Sn_Ga(+1) + e⁻ → N_O–Sn_Ga(0)", "binding_eV": {"HSE06": 0.19}}, {"fermi_level": "the conduction band's bottom", "reaction": "N_O(-1) + Sn_Ga(+1) → N_O–Sn_Ga(0)", "binding_eV": {"HSE06": 0.81}}], "between_neutral_defects_in_HSE06": {"binding_eV": {"HSE06": 1.68}, "with_their_carriers_in_the_crystal": ["Sn_Ga(+1)"]}, "further_apart_in_r2SCAN": {"charge": 0, "about": "Some pairings beyond nearest neighbours, on the nearest pair's kinds of site, each relaxed once at its spin, with no search. A negative energy means that it's bound more strongly.", "pairings": [{"sites_apart_Å": 3.79, "energy_above_the_nearest_pair_eV": {"r2SCAN": 0.56}}, {"sites_apart_Å": 3.92, "energy_above_the_nearest_pair_eV": {"r2SCAN": 0.58}}, {"sites_apart_Å": 3.94, "energy_above_the_nearest_pair_eV": {"r2SCAN": 0.57}}]}}, "stable_charges_in_HSE06": [3, 1, 0], "charge_transition_levels": [{"transition": "(+3/+1)", "above_valence_band_eV": {"HSE06": 0.47, "PBE0": 0.85, "r2SCAN": -0.59, "r2SCAN_in_the_large_cell": -0.59}, "below_conduction_band_in_HSE06_eV": 2.51}, {"transition": "(+1/0)", "above_valence_band_eV": {"HSE06": 1.3, "PBE0": 1.7, "r2SCAN": 0.51, "r2SCAN_in_the_large_cell": 0.5}, "below_conduction_band_in_HSE06_eV": 1.68}], "levels_of_metastable_charges_between": [{"transition": "(+3/+2)", "above_valence_band_eV": {"HSE06": 0.57}, "below_conduction_band_in_HSE06_eV": 2.42}, {"transition": "(+2/+1)", "above_valence_band_eV": {"HSE06": 0.38}, "below_conduction_band_in_HSE06_eV": 2.61}], "parts_alone": {"N_O": {"stable_charges_in_HSE06": [5, 4, 0, -1], "charge_transition_levels": [{"transition": "(+5/+4)", "above_valence_band_eV": {"HSE06": 0.19, "PBE0": 0.57, "r2SCAN": -0.74, "r2SCAN_in_the_large_cell": -0.77}, "below_conduction_band_in_HSE06_eV": 2.79}, {"transition": "(+4/0)", "above_valence_band_eV": {"HSE06": 1.05, "PBE0": 1.43, "r2SCAN": -0.01, "r2SCAN_in_the_large_cell": -0.07}, "below_conduction_band_in_HSE06_eV": 1.94}, {"transition": "(0/-1)", "above_valence_band_eV": {"HSE06": 2.12, "PBE0": 2.51, "r2SCAN": 1.29, "r2SCAN_in_the_large_cell": 1.28}, "below_conduction_band_in_HSE06_eV": 0.86}], "levels_of_metastable_charges_between": [{"transition": "(+4/+3)", "above_valence_band_eV": {"HSE06": 1.47, "PBE0": 1.85, "r2SCAN": 0.23, "r2SCAN_in_the_large_cell": 0.19}, "below_conduction_band_in_HSE06_eV": 1.51}, {"transition": "(+3/+2)", "above_valence_band_eV": {"HSE06": 1.02, "PBE0": 1.41, "r2SCAN": 0.13, "r2SCAN_in_the_large_cell": -0.02}, "below_conduction_band_in_HSE06_eV": 1.96}, {"transition": "(+2/+1)", "above_valence_band_eV": {"HSE06": 1.25}, "below_conduction_band_in_HSE06_eV": 1.73}, {"transition": "(+1/0)", "above_valence_band_eV": {"HSE06": 0.44}, "below_conduction_band_in_HSE06_eV": 2.54}]}, "Sn_Ga": {"stable_charges_in_HSE06": [1], "charge_transition_levels": []}}, "states": [{"method": "HSE06", "charge": 4, "stable_for_fermi_levels_eV": null, "net_spin_μB": 2, "structure": "One O lies between the sites, with 1 N at 1.24 Å, 1 Ga at 2.06 Å and 1 Zn at 2.31 Å. One N lies on a 4-fold site of O, with 1 O at 1.24 Å, 1 Zn at 2.12 Å and 1 Sn at 2.19 Å. One Sn lies on a 5-fold site of Ga, with 4 O at 1.94 to 2.11 Å and 1 N at 2.19 Å. A 4-fold site of O is empty, 1.67 Å from the O, 2.88 Å from the N and 4.15 Å from the Sn. Its largest moments, in μB, are 1.13 on N and 0.57 on O.", "energy_eV": {"HSE06": -2060.876}, "of_which_Kumagai_Oba_correction_eV": 2.547}, {"method": "HSE06", "charge": 3, "stable_for_fermi_levels_eV": [0.0, 0.47], "net_spin_μB": 1, "structure": "One O lies between the sites, with 1 N at 1.34 Å, 1 Zn at 2.02 Å and 1 In at 2.32 Å. One Sn lies on a 5-fold site of Ga, with 4 O at 1.96 to 2.12 Å and 1 N at 2.11 Å. One N lies 0.47 Å from a 4-fold site of O, with 1 O at 1.34 Å, 1 Ga at 2.00 Å, 1 Sn at 2.11 Å and 1 Zn at 2.31 Å. A 4-fold site of O is empty, 1.24 Å from the O, 3.91 Å from the Sn and 2.57 Å from the N. Its largest moments, in μB, are 0.61 on N and 0.27 on O.", "energy_eV": {"HSE06": -2061.648}, "of_which_Kumagai_Oba_correction_eV": 1.414, "nearest_atoms": ["O 0.19 0.61 -0.35", "Sn -0.61 -1.88 0.85", "N -0.61 0.22 0.65", "O -2.30 -2.81 1.18", "O 1.09 -2.84 1.08", "Ga -2.37 1.16 0.80", "O -0.67 -1.88 -1.16", "Zn 1.40 1.27 1.13", "O -0.66 -1.76 2.97", "In -0.76 0.05 -2.39", "In 2.82 0.01 -2.24", "In 1.02 3.15 -2.27", "O 2.59 1.96 -3.00", "O -2.35 1.04 -1.14", "O 1.03 -0.78 -3.18", "O -0.56 2.00 -3.20", "O -2.21 1.00 2.94", "Zn -0.57 0.16 3.59"], "next_state_found": {"method": "HSE06", "higher_by_eV": {"HSE06": 0.41}, "net_spin_μB": 1, "structure": "One O lies between the sites, with 1 N at 1.32 Å, 1 Zn at 1.96 Å and 1 Ga at 2.41 Å. One N lies 0.55 Å from a 4-fold site of O, with 1 O at 1.32 Å, 1 Ga at 1.92 Å and 1 Sn at 2.18 Å. One Sn lies on a 5-fold site of Ga, with 4 O at 1.96 to 2.11 Å and 1 N at 2.18 Å. A 4-fold site of O is empty, 1.05 Å from the O, 2.19 Å from the N and 3.89 Å from the Sn. Its largest moments, in μB, are 0.51 on N and 0.37 on O."}}, {"method": "HSE06", "charge": 2, "stable_for_fermi_levels_eV": null, "net_spin_μB": 0, "structure": "One O lies between the sites, with 1 N at 1.49 Å, 1 Zn at 2.07 Å and 1 In at 2.11 Å. One Sn lies on a 5-fold site of Ga, with 4 O at 1.98 to 2.15 Å and 1 N at 2.07 Å. One N lies 0.52 Å from a 4-fold site of O, with 1 O at 1.49 Å, 1 Ga at 1.97 Å, 1 Zn at 2.00 Å and 1 Sn at 2.07 Å. A 4-fold site of O is empty, 1.04 Å from the O, 3.81 Å from the Sn and 2.48 Å from the N.", "energy_eV": {"HSE06": -2061.082}, "of_which_Kumagai_Oba_correction_eV": 0.67}, {"method": "HSE06", "charge": 1, "stable_for_fermi_levels_eV": [0.47, 1.3], "net_spin_μB": 1, "structure": "One N lies on a 4-fold site of O, with 1 Ga at 1.92 Å, 1 Zn at 1.98 Å and 1 Sn at 2.03 Å. One Sn lies on a 5-fold site of Ga, with 4 O at 1.96 to 2.14 Å and 1 N at 2.03 Å. Those two atoms are 2.03 Å apart. Its largest moments, in μB, are 0.83 on N.", "energy_eV": {"HSE06": -2060.707}, "of_which_Kumagai_Oba_correction_eV": 0.218, "nearest_atoms": ["N -0.87 0.51 -0.07", "Sn 0.87 -0.51 0.07", "Ga -0.81 2.43 0.12", "O 2.56 0.45 -0.21", "O 0.91 -2.49 -0.13", "Zn -2.53 -0.55 0.16", "O 0.86 -0.52 2.09", "O 0.89 -0.48 -2.08", "Zn -0.87 0.43 -2.58", "O -0.76 2.32 -2.10", "O -0.79 2.34 2.05", "O -2.42 -0.51 2.15", "O -2.53 -0.57 -2.25"], "next_state_found": {"method": "HSE06", "higher_by_eV": {"HSE06": 0.67}, "net_spin_μB": 1, "structure": "One N lies on a 4-fold site of O, with 1 Ga at 1.94 Å, 2 Zn at 2.05 to 2.09 Å and 1 Sn at 2.12 Å. One Sn lies on a 5-fold site of Ga, with 4 O at 1.96 to 2.01 Å and 1 N at 2.12 Å. Those two atoms are 2.12 Å apart. Its largest moments, in μB, are 0.69 on N."}}, {"method": "HSE06", "charge": 0, "stable_for_fermi_levels_eV": [1.3, 2.98], "net_spin_μB": 0, "structure": "One N lies on a 4-fold site of O, with 1 Ga at 1.88 Å, 2 Zn at 1.96 Å and 1 Sn at 2.05 Å. One Sn lies on a 5-fold site of Ga, with 4 O at 1.97 to 2.05 Å and 1 N at 2.05 Å. Those two atoms are 2.05 Å apart.", "energy_eV": {"HSE06": -2059.402}, "of_which_Kumagai_Oba_correction_eV": 0, "nearest_atoms": ["N 0.01 0.01 -1.03", "Sn -0.01 -0.01 1.03", "Ga 1.59 0.91 -1.49", "Zn -0.05 -1.89 -1.52", "Zn -1.66 0.91 -1.52", "O 1.70 0.98 1.02", "O -1.74 1.03 1.02", "O 0.03 -2.02 1.02", "O -0.04 -0.03 3.07", "O 1.63 0.94 -3.39"], "next_state_found": {"method": "HSE06", "higher_by_eV": {"HSE06": 0.04}, "net_spin_μB": 0, "structure": "One N lies on a 4-fold site of O, with 1 Ga at 1.88 Å, 2 Zn at 1.95 to 2.10 Å and 1 Sn at 1.98 Å. One Sn lies on a 5-fold site of Ga, with 1 N at 1.98 Å and 4 O at 1.98 to 2.17 Å. Those two atoms are 1.98 Å apart."}}], "search": {"charges_tried": [-2, -1, 0, 1, 2, 3, 4], "r2SCAN_relaxations_in_the_small_cell": 475, "r2SCAN_relaxations_in_the_main_cell": 38, "HSE06_relaxations": 21}, "host_crystal": {"lattice": "relaxed in r²SCAN", "primitive_cell_Å": ["6.6339 0.0247 0.0277", "-1.6478 2.8541 0.0000", "1.6985 0.9806 8.6079"], "atoms_Å": ["Ga 1.6543 2.8578 0.0470", "In 1.6927 2.8800 5.5759", "Ga 0.0327 1.9216 2.4968", "O 1.6350 2.8467 2.2002", "O 0.0520 1.9327 0.3436", "O 6.6606 1.9428 4.4664", "O 5.0066 0.9878 6.7130", "Zn 1.6929 0.9774 8.5639", "In 5.0097 2.8923 5.5897", "Zn 3.3403 1.9285 2.5878", "O 5.0529 2.9173 2.3209", "O 3.2680 1.8868 0.2505", "O 3.3670 1.9440 4.5695", "O 1.6662 0.9620 6.5822"], "static_permittivity_in_r2SCAN_xx_yy_zz": [9.2, 9.1, 17.2], "supercells": {"small": {"atoms": 84, "nearest_image_Å": 9.9}, "main": {"atoms": 168, "nearest_image_Å": 13.2, "matrix": [[-2, -3, 1], [0, 3, -1], [-1, -3, -1]], "k_point": [0.147, 0.187, -0.292]}, "large": {"atoms": 336, "nearest_image_Å": 17.3}}}, "notes_on_the_results": {"notes_with_values_in_HSE06_unless_they_name_another_method": ["N_O–Sn_Ga(+3) has more of the host's atoms off their sites than at 0, so its further carriers may be held by the rearranged host as much as by the defect.", "N_O(+5) moves, in r²SCAN, by +0.27 eV in the large cell, so its energy isn't converged with the size.", "N_O(+5) has a charge correction of 3.1 eV, so its energy is less sure.", "N_O(+5) fits a point charge poorly, so its correction may be off by 0.3 eV, by a rough estimate.", "N_O(+4) moves, in r²SCAN, by +0.24 eV in the large cell, so its energy isn't converged with the size.", "N_O(+4) fits a point charge poorly, so its correction may be off by 0.2 eV, by a rough estimate.", "N_O(+2) has more of the host's atoms off their sites than at -1, so its further carriers may be held by the rearranged host as much as by the defect."]}, "run_times": ["search of many r²SCAN relaxations, four at a time, in the small cell, 10 runs (84 atoms): 1,032 to 3,226 s each on 16 vCPUs (AMD EPYC).", "r²SCAN relaxation, in the main cell, 43 runs: 74 to 433 s each on 8 vCPUs (AMD EPYC).", "HSE06 band edges, in the primitive cell (14 atoms): 20 s on 32 vCPUs (AMD EPYC).", "r²SCAN band edges, in the primitive cell, 2 runs (14 atoms): 8 to 75 s each on 32 vCPUs (AMD EPYC).", "HSE06 relaxation, in the main cell, 22 runs: 7 to 27 s each on one H100.", "r²SCAN relaxation, in the large cell: 64 s on 32 vCPUs (AMD EPYC).", "r²SCAN relaxation, in the large cell, 3 runs: 7 to 14 s each on one H100.", "PBE0 relaxation, in the main cell, 4 runs: 7 to 12 s each on one H100.", "PBE0 band edges, in the primitive cell (14 atoms): 19 s on 32 vCPUs (AMD EPYC)."]}